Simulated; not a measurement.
{"formula": "Ba3Lu4O9", "space_group": "R32", "property": "point defect", "of": {"defect": "N on O's site", "site": ["O", "18f", 0.0121, 0.4611, 0.4436]}, "method": {"name": "r²SCAN supercell at one k-point, searched from several starting structures in PBEsol, corrected for its size, and set against HSE06's band edges", "program": "VASP 6.6.1, with our DFT code for the band edges and the permittivity, and pydefect 0.10.1 for the correction", "known_error": "Twenty-four acceptors' levels were 0.26 eV from measured ones on average, and mostly too deep; formation energies were 0.5 eV off for Schottky and Frenkel pairs, nearly all in halides, and a like calculation of neutral oxygen vacancies was 0.8 eV off."}, "notes": ["Only the nearest neighbours are listed, so longer bonds may be left out.", "The remaining notes are on the crystal's structure and ground state.", "The gap in r²SCAN is typically 20 to 30% too narrow, by our tests."], "caution": "Some of these results are doubtful; see the notes after them.", "structure": {"cell": {"a": 5.999, "c": 24.889}, "sites": [["Ba", "3a", 0, 0, 0], ["Ba", "6c", 0, 0, 0.4183], ["Lu", "6c", 0, 0, 0.157], ["Lu", "6c", 0, 0, 0.2819], ["O", "9d", 0.5498, 0, 0], ["O", "18f", 0.0121, 0.4611, 0.4436]], "relaxed_in": "r²SCAN", "starting_structure": "a calculated one from the Open Quantum Materials Database"}, "values": {"stable_charges": null, "transition_levels": null, "formation_energy_with_fermi_level_at_valence_band_top_eV": null, "formation_energy_with_fermi_level_in_mid_gap_eV": null}, "ground_state": {"method": "r²SCAN", "program": "our DFT code", "energy_above_hull_meV_per_atom": 8, "magnetic_order": "none"}, "notes_on_the_results": {"notes": ["The perfect crystal gains by a distortion that a defect or a carrier set off in another calculation, so it is probably unstable at 0 K, and these numbers are for the undistorted form.", "Charges from +3 to −1 were calculated, in a supercell of 64 atoms whose images lie 10.8 Å apart. There, at one mean-value k-point, away from Γ, VASP relaxed 16 defect structures with PBEsol, and then, with r²SCAN, the best at each charge that the defect held. A relaxation stops, often at its first step in the second functional, once it is predicted to gain under 4 meV more in the first or 8 meV in the second, and that gain is counted. One that runs out of steps may have up to 50 meV left. The size correction (after Kumagai and Oba) uses a static permittivity of 21 to 58 by axis. Of two sites it is on the one that is lowest at a charge of −1, by 0.18 eV in PBEsol. Its other charges were started only there, and on another site its levels may differ.", "The band edges are HSE06's, by our DFT code, 4.7 eV apart. Aligned by the mean electrostatic potential, HSE06's valence-band top lies 0.97 eV below r²SCAN's, and its conduction-band bottom 0.16 eV above r²SCAN's, whose gap is 3.57 eV with the supercell's settings. Unless it is said below, a deep level stays put while those edges move, so its depth changes by that edge's shift.", "The defect's levels aren't settled, since r²SCAN puts Lu's 4f levels so high that they make much of the valence-band top, and would take a hole that belongs elsewhere.", "What follows is what came out all the same, and none of it is settled. As the Fermi level rises through the gap, the defect's charge goes from +2 to +1, then 0, then −1. (+2/+1) lies 1.23 eV above the valence-band top and 3.47 eV below the conduction-band bottom. (+1/0) lies 1.87 eV above the valence-band top and 2.82 eV below the conduction-band bottom. (0/−1) lies 2.15 eV above the valence-band top and 2.54 eV below the conduction-band bottom.", "At a charge of −1, it has 3 Lu at 2.15 to 2.29 Å and 1 Ba at 2.81 Å, where O had 3 Lu at 2.16 to 2.36 Å and 1 Ba at 2.80 Å. At a charge of 0, with one unpaired electron and 75% of the atoms' spin on one N, it has 3 Lu at 2.22 to 2.41 Å and 1 Ba at 2.91 Å, where O had 3 Lu at 2.16 to 2.36 Å and 1 Ba at 2.80 Å. At a charge of +1, it has 1 O at 1.56 Å, 2 Lu at 2.21 to 2.24 Å and 1 Ba at 2.68 Å, where O had 3 Lu at 2.16 to 2.36 Å and 1 Ba at 2.80 Å (of which 1 Lu is now 3.56 Å away), and lies 1.5 Å off the site. At a charge of +2, with one unpaired electron and 66% of the atoms' spin on one N, it has 1 O at 1.42 Å, 2 Lu at 2.26 to 2.39 Å and 1 Ba at 2.98 Å, where O had 3 Lu at 2.16 to 2.36 Å and 1 Ba at 2.80 Å (of which 1 Lu is now 2.49 Å away), and lies 0.3 Å off the site, and one O atom has moved 1.5 Å towards the defect's site.", "Formation energy, not settled: 1.80 eV with the Fermi level in mid-gap (−1.11 eV at the valence-band top and −0.55 eV at the conduction-band bottom), under the conditions of growth that favour the defect most, with chemical potentials, counted from the elements at 0 K, of −1.03 eV for N and −4.44 eV for O, in equilibrium with N₂ gas at 1000 K and 1 bar, solid BaO from the Materials Project and solid LuN from the Materials Project. Where the energy is below zero, the defect would form until it had moved the Fermi level.", "At a charge of 0 the defect can capture an electron from the conduction-band bottom, which frees 2.54 eV. Its luminescence isn't settled, since its levels aren't, so these numbers are only for information. The atoms then move, by 4.5 amu^½ Å in mass-weighted distance, and give 1.11 eV to phonons, so the emission peaks at 1.44 eV. Of that relaxation, 0.43 eV is the correction for the cell's size, mostly for the ions' polarisation beyond it. The motion and its forces are only those within the cell. By the forces that set off that motion, the phonons' mean energy is 42 meV, and so the Huang–Rhys factor is 26. That makes the band 0.51 eV wide at half its height in the cold, and 0.62 eV at 300 K. The two states' parabolas cross 0.46 eV up, which is the classical barrier to capture without light. Any error in HSE06's gap passes into these energies.", "At a charge of −1 at least one starting structure didn't settle, or rearranged the whole cell, and is left out.", "The remaining notes are on the crystal's structure and ground state.", "The crystal lies 8 meV per atom above another structure of this formula, one from the Materials Project in space group R3."]}, "run_times": {"this_property": ["Our DFT code, r²SCAN single point (16 atoms, 49 k-points): 8 s on 4 vCPUs (AMD EPYC).", "Our DFT code, HSE06 single point with band energies (16 atoms, 25 k-points, bands at 4 k-points): 2.3 min on 16 vCPUs (Intel Xeon).", "Our DFT code, r²SCAN single point with band energies (16 atoms, 108 k-points, bands at 4 k-points): 12 s on 4 vCPUs (AMD EPYC).", "Our DFT code, r²SCAN DFPT Γ-point phonons, permittivity and Born charges with their ground state (16 atoms, 49 k-points, further k-points of its own for the field's response): 56 s on 16 vCPUs (AMD EPYC).", "pydefect, finite-size charge corrections, 19 runs: 2 to 3 s each on 4 vCPUs (AMD EPYC), summing to 50 s.", "Its runs, timed or not, include those on the perfect crystal, and any on an element, but not those behind its hull of competing phases."]}}